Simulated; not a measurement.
{"formula": "Ge2As2Te5", "space_group": "P-3m1", "property": "refractive index and optical absorption", "method": {"name": "r²SCAN+rVV10 by independent particles, moved to HSE06's gap, without excitons, local fields, phonons or spin–orbit coupling", "program": "dft", "known_error": "In our tests on 54 crystals with direct gaps over 1.2 eV, it missed the refractive index measured below the gap by 3% on average, while Abbe numbers were about a quarter too high, and absorption near the edge was often only half the measured."}, "notes": ["Local fields would lower the index and the absorption most for light polarised perpendicular to its layers. In our tests on four layered semiconductors, that index less the one within the layers was 0.2 to 0.6 too high, so a large birefringence may be half the real one, and a small one many times too small or of the wrong sign.", "Coordinates of k are in the reciprocal axes of the conventional cell.", "The remaining notes are on the crystal's structure and ground state.", "The ground state's two gaps alone don't show whether spin–orbit coupling has inverted the bands.", "With spin–orbit coupling a gap in r²SCAN+rVV10 is usually too narrow, unless the bands are inverted, so it needn't be nearer the real one than the gap without."], "caution": "Some of these results are doubtful; see the notes after them.", "structure": {"cell": {"a": 4.117, "c": 16.741}, "sites": [["Ge", "2d", "1/3", "2/3", 0.1053], ["As", "2c", 0, 0, 0.3181], ["Te", "1a", 0, 0, 0], ["Te", "2d", "1/3", "2/3", 0.4101], ["Te", "2d", "1/3", "2/3", 0.7925]], "relaxed_in": "r²SCAN+rVV10", "starting_structure": "a calculated one from the Materials Project"}, "values": {"refractive_index_at_long_wavelengths": 7.92, "electronic_permittivity": 62.8, "refractive_index_at_589_nm": 4.57, "refractive_index_at_589_nm_by_polarisation": {"across c": 4.66, "along c": 4.37}, "birefringence_at_long_wavelengths": 0.734, "birefringence_at_589_nm": 0.288, "abbe_number": null, "onset_of_direct_absorption_at_1_per_μm_eV": 0.62, "onset_above_band_gap_eV": 0.13, "onset_of_direct_absorption_at_10_per_μm_eV": 0.72, "direct_absorption_at_589_nm_per_μm": 140, "efficiency_of_an_ideal_solar_cell_0.5_μm_thick_by_direct_absorption_percent": 12.9}, "ground_state": {"method": "r²SCAN+rVV10", "program": "dft", "energy_above_hull_meV_per_atom": 30, "magnetic_order": "none"}, "notes_on_the_results": {"notes": ["Every transition is moved up by 0.20 eV, which makes the least direct gap 0.59 eV, as in HSE06. The band gap in HSE06 is 0.48 eV, and without phonons nothing is absorbed between the two.", "The transition across r²SCAN+rVV10's least direct gap, at a point near k = (0.05, 0.05, 0), is allowed: its Kane energy 2|p|²/m is 3.2 eV, as a mean over polarisations (4.3 across c and 1.0 along c).", "The polarisations' onsets lie close together: their spread, from where one reaches 1 per μm to where all do, is 0.05 eV.", "Up to 8 eV, the mean ε₂, smoothed, has a peak of 114 at 1.4 eV.", "Light of 589 nm lies above the direct gap, so the index there is the real part of a complex one, which we haven't tested and which can change fast with the wavelength. The mean index doesn't rise from 656 nm to 486, where it is 4.87 and 2.44, so it has no Abbe number.", "Sunlight (AM1.5G) offers 66.8 mA/cm² above the band gap of 0.48 eV, of which a film 500 nm thick on a mirror, with no reflection at its front, absorbs 62.0. With only the radiative loss of a perfect absorber with that gap, a film's efficiency would be 12.9%.", "Spin–orbit coupling, which is left out, narrows the least direct gap by 0.19 eV, and may move the onsets by as much. A solar cell's efficiency could be far from this one.", "The onsets share the error of HSE06's gap. In our tests on 27 semiconductors to which it gave under 1 eV, HSE06 missed the measured gap by 0.2 eV on average.", "The remaining notes are on the crystal's structure and ground state.", "In r²SCAN+rVV10, a gap as narrow as this crystal's is often half the real one, or less."]}, "run_times": {"this_property": ["HSE06 single point with band energies, 4 runs (9 atoms, 98 k-points): from 2.5 min (bands at 7 k-points) to 6.6 min (bands at 21 k-points) on 16 vCPUs, summing to 20 min.", "r²SCAN+rVV10 single point with independent-particle optics, 2 runs (9 atoms, 225 k-points): 17 s (1 k-point for the optics, 13 empty bands) and 6.3 min (45 empty bands) on 4 vCPUs (AMD EPYC).", "Together these used 5.8 vCPU-hours."]}}